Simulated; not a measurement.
{"formula": "C11H19N4O4P", "space_group": "P-1", "property": "relaxed structure and formation energy", "method": {"name": "r²SCAN+rVV10", "program": "dft", "known_error": "On molecular and organic crystals with hydrogen in our tests, none with a Hubbard U, it put 14 formation energies 0.1 eV per atom below their measured enthalpies, and made volumes 5% too small, on average. Its competing phases and elements may have used any of our builds. Put on one zero, their energies agreed within 0.13 meV per atom in nine of ten, but about one magnetic run in fifty ended in another state."}, "notes": ["The hull is built from a list of measured and predicted phases of these elements, in the same method. Most of those were relaxed by a learned potential and then loosely by DFT, which in a few left the potential's cell as it was.", "The formation energy leaves out zero-point energy, which matters with so much hydrogen, and in our tests those of compounds rich in N–H bonds lay 0.06 to 0.19 eV per atom below their measured enthalpies.", "The cohesive energy is relative to free atoms, and not to free molecules.", "An organic compound can lie far above the hull and still keep, since its bonds change only over high barriers.", "The groups are judged by their atoms' distances, and leave out bonds to metals.", "A label such as C1 counts that element's sites, in the structure's order.", "The formation energy is relative to graphite, H₂ molecules, black P (measured enthalpies usually start from red P or else from white P, which lies higher), O₂ molecules and N₂ molecules.", "Our list of phases has no other structure of this formula, so none was compared.", "In a crystal of molecules, the gap in r²SCAN+rVV10 was typically 35 to 45% narrower than by G₀W₀ in our tests."], "structure": {"cell": {"a": 7.536, "b": 10.163, "c": 10.248, "alpha": 115.68, "beta": 104.91, "gamma": 95.8}, "sites": [["C", "2i", 0.02, 0.2779, 0.4414], ["C", "2i", 0.0471, 0.2013, 0.6547], ["C", "2i", 0.0756, 0.5712, 0.2253], ["C", "2i", 0.1086, 0.7387, 0.2915], ["C", "2i", 0.0921, 0.538, 0.8726], ["C", "2i", 0.099, 0.2077, 0.5358], ["C", "2i", 0.1695, 0.1294, 0.7112], ["C", "2i", 0.1836, 0.0952, 0.8393], ["C", "2i", 0.2105, 0.4905, 0.2491], ["C", "2i", 0.2857, 0.5275, 0.9415], ["C", "2i", 0.415, 0.5499, 0.3423], ["H", "2i", 0.0454, 0.0733, 0.8505], ["H", "2i", 0.0404, 0.2261, 0.3305], ["H", "2i", 0.1311, 0.7324, 0.5766], ["H", "2i", 0.1281, 0.7736, 0.2077], ["H", "2i", 0.0894, 0.3981, 0.5002], ["H", "2i", 0.1507, 0.7745, 0.9636], ["H", "2i", 0.2424, 0.7911, 0.3883], ["H", "2i", 0.1888, 0.2038, 0.1698], ["H", "2i", 0.2774, 0.1899, 0.948], ["H", "2i", 0.2405, -0.003, 0.8223], ["H", "2i", 0.2802, 0.4453, 0.983], ["H", "2i", 0.3213, 0.1194, 0.4464], ["H", "2i", 0.3589, 0.4925, 0.8572], ["H", "2i", 0.3697, 0.6369, 0.0373], ["H", "2i", 0.3903, 0.0327, 0.6349], ["H", "2i", 0.4366, 0.6239, 0.4635], ["H", "2i", 0.432, 0.8557, 0.9133], ["H", "2i", 0.483, 0.4578, 0.3321], ["H", "2i", 0.486, 0.6176, 0.3032], ["P", "2i", 0.3961, 0.0587, 0.1899], ["O", "2i", 0.2017, 0.1023, 0.1701], ["O", "2i", 0.3724, 0.9038, 0.0597], ["O", "2i", 0.46, 0.8194, 0.8137], ["O", "2i", 0.4661, 0.0696, 0.3485], ["N", "2i", 0.0523, 0.6721, 0.9018], ["N", "2i", 0.1309, 0.3427, 0.1708], ["N", "2i", 0.2432, 0.141, 0.5221], ["N", "2i", 0.287, 0.0953, 0.6292]], "relaxed_in": "r²SCAN+rVV10", "before_relaxation": {"source": "a measured one from the Crystallography Open Database", "space_group": "P-1", "cell": {"a": 7.649, "b": 10.504, "c": 10.538, "alpha": 117.62, "beta": 104.58, "gamma": 94.66}, "sites": [["C", "2i", 0.0441, 0.2893, 0.4601], ["C", "2i", 0.0586, 0.2114, 0.6613], ["C", "2i", 0.0611, 0.5584, 0.2185], ["C", "2i", 0.0901, 0.722, 0.2792], ["C", "2i", 0.1002, 0.5482, 0.8742], ["C", "2i", 0.113, 0.2159, 0.5482], ["C", "2i", 0.1696, 0.1342, 0.7109], ["C", "2i", 0.1765, 0.1002, 0.8339], ["C", "2i", 0.1938, 0.4835, 0.2471], ["C", "2i", 0.2918, 0.541, 0.945], ["C", "2i", 0.395, 0.5419, 0.3419], ["H", "2i", 0.0531, 0.059, 0.8226], ["H", "2i", 0.0677, 0.2425, 0.3653], ["H", "2i", 0.0869, 0.719, 0.5587], ["H", "2i", 0.0971, 0.7417, 0.1991], ["H", "2i", 0.1072, 0.3917, 0.5169], ["H", "2i", 0.1403, 0.762, 0.9517], ["H", "2i", 0.2085, 0.7707, 0.3602], ["H", "2i", 0.2244, 0.1867, 0.1785], ["H", "2i", 0.2286, 0.1893, 0.9304], ["H", "2i", 0.2521, 0.0304, 0.828], ["H", "2i", 0.2849, 0.4708, 0.9788], ["H", "2i", 0.3054, 0.1305, 0.4653], ["H", "2i", 0.3556, 0.5111, 0.8717], ["H", "2i", 0.3582, 0.6366, 0.0299], ["H", "2i", 0.3682, 0.0459, 0.639], ["H", "2i", 0.4059, 0.5989, 0.447], ["H", "2i", 0.4419, 0.8598, 0.8874], ["H", "2i", 0.4536, 0.4609, 0.3265], ["H", "2i", 0.4545, 0.6034, 0.313], ["P", "2i", 0.3936, 0.0581, 0.1897], ["O", "2i", 0.2154, 0.1154, 0.1912], ["O", "2i", 0.3604, 0.9121, 0.0501], ["O", "2i", 0.4586, 0.826, 0.8051], ["O", "2i", 0.4609, 0.0548, 0.3368], ["N", "2i", 0.0607, 0.6786, 0.8971], ["N", "2i", 0.1193, 0.3382, 0.176], ["N", "2i", 0.2495, 0.1435, 0.5302], ["N", "2i", 0.2854, 0.0944, 0.6294]]}}, "values": {"formation_energy_eV_per_atom": -0.416, "energy_above_hull_meV_per_atom": 145, "cohesive_energy_eV_per_atom": 4.6, "band_gap_eV": 4.37, "gap_is_direct": false, "least_direct_gap_eV": 4.39, "density_g_per_cm3": 1.51, "volume_Å3_per_atom": 8.5, "magnetic_order": "none", "covalent_groups_of_non_metals_per_formula_unit": {"C11H17N4": 1, "H2PO4": 1}, "dimensions_of_bonding": 0, "is_polar": false, "nearest_neighbours_Å": {"H–O": 1.01, "H–N": 1.03, "C–H": 1.09, "C–N": 1.34, "C–C": 1.39, "P–O": 1.51}, "neighbours": {"C1, C8, C10 and C11": "3 H at 1.09 to 1.10 Å and 1 C at 1.48 to 1.49 Å", "C2 and C3": "3 C at 1.39 to 1.50 Å", "C4": "2 H at 1.10 Å (106° apart) and 2 C at 1.50 Å (C–C–C 113°)", "C5, C6, C7 and C9": "1 N at 1.34 to 1.35 Å and 2 C at 1.39 to 1.49 Å", "H1, H2, H3, H4, H5, H7, H9, H10, H11, H13, H14, H16, H18 and H19": "1 C at 1.09 to 1.10 Å", "H6": "1 N at 1.03 Å, facing 1 O at 1.75 Å (N–H···O 159°)", "H8": "1 O at 1.05 Å, facing 1 N at 1.52 Å (O–H···N 169°)", "H12 and H15": "1 N at 1.05 to 1.06 Å, facing 1 O at 1.60 to 1.64 Å (N–H···O 168 to 174°)", "H17": "1 O at 1.01 Å, facing 1 O at 1.56 Å (O–H···O 175°)", "P": "4 O at 1.51 to 1.58 Å", "O1 and O3": "1 H at 1.01 to 1.05 Å and 1 P at 1.56 to 1.58 Å", "O2 and O4": "1 P at 1.51 to 1.52 Å", "N1, N3 and N4": "1 H at 1.03 to 1.06 Å, 1 C at 1.34 to 1.35 Å and 1 N at 1.35 Å (C–N–N 109 to 112°)", "N2": "1 C at 1.34 Å and 1 N at 1.35 Å (C–N–N 106°)"}, "lowest_mixture_of_other_formulas": [{"formula": "(NH4)7(HPO4)2(PO4)", "space_group": "P2_1", "share_of_atoms": 0.444, "formation_energy_eV_per_atom": -1.047, "structure_is_from": "the Materials Project"}, {"formula": "C", "share_of_atoms": 0.256}, {"formula": "NH3", "space_group": "P2_13", "share_of_atoms": 0.171, "formation_energy_eV_per_atom": -0.365, "structure_is_from": "the Materials Project"}, {"formula": "CH4", "space_group": "I-43m", "share_of_atoms": 0.128, "formation_energy_eV_per_atom": -0.258, "structure_is_from": "the Materials Project"}], "energy_above_that_mixture_meV_per_atom": 145}, "measured": ["Measured at 298 K: a = 7.649 Å, b = 10.504 Å, c = 10.538 Å, α = 117.62°, β = 104.58° and γ = 94.66° (Hazra et al., Acta Crystallographica C, 2010; COD 2017626). The relaxed volume is 6.2% smaller. In the measured cell, the relaxed fractional coordinates put every atom but H within 0.21 Å of its measured place, and every H within 0.38 Å. A measured place of H is often rough, above all where it was found with X-rays, which hardly see H and put it too near the atom that it is bonded to."], "notes_on_the_results": {"notes": ["DFT reaches this structure both by itself and after a learned potential has taken the relaxation's first steps. No distortion of lower symmetry was looked for, except any that an order of spins or orbitals brings, so the crystal may be unstable against one.", "Its volume ends 6% smaller than in the measured structure from which it began. The calculation leaves out thermal and zero-point expansion.", "The strongest bonds, judged by their lengths, form separate C₁₁H₁₇N₄ and H₂PO₄ groups, and the shortest contact between those is H–N at 1.52 Å. Between atoms other than H it is O–N at 2.55 Å.", "No moments survive from a start with parallel spins.", "The band gap is indirect, from the zone-boundary point k = (0.5, 0.5, −0.5) to the zone-boundary point k = (0.5, 0, 0). The least direct gap lies at the zone-boundary point k = (0.5, 0, −0.5). Here k is in the reciprocal axes of the conventional cell."]}, "run_times": {"relaxation_and_ground_state": ["The learned potential PET-MAD, first guess at the structure, which DFT may not use (78 atoms): 75 s on 4 vCPUs (AMD EPYC).", "r²SCAN+rVV10 single point, 2 runs (78 atoms, 18 k-points, spin-polarised): 14 to 28 s each on 16 vCPUs.", "r²SCAN+rVV10 relaxation, 4 runs (78 atoms): from 18 s (12 k-points, 10 steps) to 97 s (18 k-points, 13 steps) on 16 vCPUs, summing to 3.8 min.", "r²SCAN+rVV10 single point with band energies, 2 runs (78 atoms, 18 k-points): 18 s (bands at 66 k-points) and 43 s (bands at 60 k-points) on 16 vCPUs.", "Together these used 92 vCPU-minutes."]}}